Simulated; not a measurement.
{"formula": "Cs2HgSe2", "space_group": "Pbam", "property": "formation and cohesive energy", "units": {"formation energy": "eV per atom", "cohesive energy": "eV per atom"}, "notes": ["The measured volume is a single paper's, mostly at room temperature, and other papers' can differ from it by 1 or 2%.", "These energies are for 0 K, without zero-point motion, and without spin–orbit coupling unless their method names it.", "The starting structure is a measured one from the Crystallography Open Database, with 10 atoms in the primitive cell.", "A method without structure_from relaxed the crystal itself. Its time sums all of its runs on this crystal, with any search of magnetic orders. A method with structure_from starts from that ground state, whose runs its time leaves out, and so does one with relaxed_again_from, which then relaxes the crystal by its own method. Runs on elements and free atoms, which many crystals share, are mostly left out too. Machines differ, so like runs' times can differ severalfold. K-points are counted before symmetry."], "calculated": {"the local density approximation": [{"method": "LDA", "program": "our DFT code", "notes": ["Its PAW files were made for PBE, and in tests two programs' LDA formation energies typically differed by 0.01 eV per atom, and by 0.02 in oxides."], "values": {"formation energy": -0.883}, "volume_above_measured_percent": -6.9, "vCPU_hours": 0.096, "longest_run": "Our DFT code, LDA relaxation (10 atoms, 45 k-points, 7 steps): 15 s on 4 vCPUs (AMD EPYC)"}], "GGAs": [{"method": "AM05", "program": "VASP 6.6.1", "values": {"formation energy": -0.879}, "volume_above_measured_percent": 6.1}, {"method": "BLYP", "program": "our DFT code", "values": {"formation energy": -0.895}, "volume_above_measured_percent": 20.9, "vCPU_hours": 0.11, "longest_run": "Our DFT code, BLYP single point with band energies (10 atoms, 24 k-points, bands at 58 k-points): 19 s on 4 vCPUs (AMD EPYC)"}, {"method": "PBE", "program": "VASP 6.6.1", "values": {"formation energy": -0.9}, "volume_above_measured_percent": 9.7, "notes_on_the_results": {"notes": ["Its formation energy is from bcc Cs (space group Im-3m), simple cubic Hg (space group Pm-3m, not its usual form) and trigonal Se (space group P3_121)."]}}, {"method": "PBE", "program": "our DFT code", "values": {"formation energy": -0.897}, "volume_above_measured_percent": 9.7, "vCPU_hours": 0.098, "longest_run": "Our DFT code, PBE single point with band energies (10 atoms, 24 k-points, bands at 57 k-points): 20 s on 4 vCPUs (AMD EPYC)"}, {"method": "PBEsol", "program": "our DFT code", "values": {"formation energy": -0.873}, "volume_above_measured_percent": -0.3, "vCPU_hours": 0.077, "longest_run": "Our DFT code, PBEsol relaxation (10 atoms, 96 k-points, 2 steps): 17 s on 4 vCPUs (AMD EPYC)"}, {"method": "PBEsol", "program": "VASP 6.6.1", "values": {"formation energy": -0.874}, "volume_above_measured_percent": -0.3}, {"method": "revPBE", "program": "our DFT code", "values": {"formation energy": -0.853}, "volume_above_measured_percent": 21.1, "vCPU_hours": 0.1, "longest_run": "Our DFT code, revPBE relaxation (10 atoms, 45 k-points, 8 steps): 23 s on 4 vCPUs (AMD EPYC)"}, {"method": "RPBE", "program": "our DFT code", "values": {"formation energy": -0.839}, "volume_above_measured_percent": 24.5, "vCPU_hours": 0.12, "longest_run": "Our DFT code, RPBE relaxation (10 atoms, 45 k-points, 8 steps): 24 s on 4 vCPUs (AMD EPYC)"}], "GGAs with dispersion forces": [{"method": "BEEF-vdW", "program": "VASP 6.6.1", "values": {"formation energy": -0.897}, "volume_above_measured_percent": 13.4, "notes_on_the_results": {"notes": ["Its formation energy is from bcc Cs (space group Im-3m), fcc Hg (space group Fm-3m, not its usual form; BEEF-vdW hardly binds mercury, so this is a much expanded insulator, and not the metal) and trigonal Se (space group P3_121)."]}}, {"method": "optB86b-vdW", "program": "VASP 6.6.1", "values": {"formation energy": -0.922}, "volume_above_measured_percent": 0.5}, {"method": "optB88-vdW", "program": "VASP 6.6.1", "values": {"formation energy": -0.948}, "volume_above_measured_percent": 2.0}, {"method": "PBE+D3", "program": "our DFT code", "values": {"formation energy": -0.879}, "volume_above_measured_percent": 2.1, "vCPU_hours": 0.086, "longest_run": "Our DFT code, PBE+D3 single point with band energies (10 atoms, 45 k-points, bands at 52 k-points): 18 s on 4 vCPUs (AMD EPYC)"}, {"method": "rev-vdW-DF2", "program": "VASP 6.6.1", "values": {"formation energy": -0.903}, "volume_above_measured_percent": 1.5}, {"method": "revPBE+D3", "program": "our DFT code", "values": {"formation energy": -0.836}, "volume_above_measured_percent": 4.1, "vCPU_hours": 0.19, "longest_run": "Our DFT code, revPBE+D3 relaxation (10 atoms, 96 k-points, 2 steps): 25 s on 16 vCPUs (Intel Xeon)"}, {"method": "rVV10", "program": "VASP 6.6.1", "values": {"formation energy": -0.892}, "volume_above_measured_percent": 2.2}, {"method": "vdW-DF-cx", "program": "VASP 6.6.1", "values": {"formation energy": -0.906}, "volume_above_measured_percent": -0.2}, {"method": "vdW-DF2", "program": "VASP 6.6.1", "values": {"formation energy": -0.915}, "volume_above_measured_percent": 12.3}, {"method": "vdW-DF3-opt2", "program": "VASP 6.6.1", "values": {"formation energy": -0.9}, "volume_above_measured_percent": 0.0}], "meta-GGAs": [{"method": "LAK", "program": "VASP 6.6.1", "values": {"formation energy": -0.993}, "volume_above_measured_percent": 6.5}, {"method": "MS2", "program": "VASP 6.6.1", "values": {"formation energy": -0.949}, "volume_above_measured_percent": 4.6}, {"method": "revTPSS", "program": "VASP 6.6.1", "notes": ["In our tests this functional took one or more elements, which it isn't run on, to energies that seem too low by over 0.1 eV per atom. A compound could do the same."], "values": {"formation energy": -0.932}, "volume_above_measured_percent": 5.9}, {"method": "r²SCAN", "program": "our DFT code", "values": {"formation energy": -1.051, "cohesive energy": 2.43}, "volume_above_measured_percent": 4.9, "vCPU_hours": 0.25, "longest_run": "Our DFT code, r²SCAN single point with band energies (10 atoms, 24 k-points, bands at 62 k-points): 23 s on 16 vCPUs (AMD EPYC)"}, {"method": "r²SCAN", "program": "VASP 6.6.1", "values": {"formation energy": -1.051, "cohesive energy": 2.43}, "volume_above_measured_percent": 4.8}, {"method": "r²SCAN", "program": "ABINIT 10.8.3", "values": {"formation energy": -1.038}, "volume_above_measured_percent": 5.5}, {"method": "r²SCAN+D3", "program": "our DFT code", "values": {"formation energy": -1.049}, "volume_above_measured_percent": 1.7, "vCPU_hours": 0.17, "longest_run": "Our DFT code, r²SCAN+D3 relaxation (10 atoms, 45 k-points, 6 steps): 26 s on 4 vCPUs (AMD EPYC)"}, {"method": "r²SCAN+D4", "program": "our DFT code", "values": {"formation energy": -1.032}, "volume_above_measured_percent": 3.0, "vCPU_hours": 0.13, "longest_run": "Our DFT code, r²SCAN+D4 single point (10 atoms, 45 k-points, spin-polarised): 16 s on 4 vCPUs (AMD EPYC)"}, {"method": "r²SCAN+rVV10", "program": "our DFT code", "values": {"formation energy": -1.046, "cohesive energy": 2.59}, "volume_above_measured_percent": 0.3, "vCPU_hours": 0.19, "longest_run": "Our DFT code, r²SCAN+rVV10 single point (10 atoms, 45 k-points, spin-polarised): 16 s on 4 vCPUs (AMD EPYC)"}, {"method": "r²SCAN-L", "program": "VASP 6.6.1", "notes": ["In our tests this functional took one or more elements, which it isn't run on, to energies that seem too low by over 0.1 eV per atom. A compound could do the same."], "values": {"formation energy": -0.995}, "volume_above_measured_percent": 4.5}, {"method": "SCAN", "program": "VASP 6.6.1", "values": {"formation energy": -1.039}, "volume_above_measured_percent": 3.4}, {"method": "r²SCAN+rVV10, corrected for spin–orbit coupling", "program": "our DFT code", "structure_from": "r²SCAN+rVV10", "spin_orbit_shift_from": {"formation energy": "r²SCAN+rVV10+SOC in our DFT code"}, "values": {"formation energy": -1.056}, "vCPU_hours": 0.058, "longest_run": "Our DFT code, r²SCAN+rVV10+SOC single point with band energies (10 atoms, 16 k-points, bands at 14 k-points): 13 s on 16 vCPUs (AMD EPYC)"}, {"method": "r²SCAN, corrected for spin–orbit coupling", "program": "our DFT code", "structure_from": "r²SCAN", "spin_orbit_shift_from": {"formation energy": "r²SCAN+SOC in our DFT code"}, "values": {"formation energy": -1.062}, "vCPU_hours": 0.084, "longest_run": "Our DFT code, r²SCAN+SOC single point with band energies (10 atoms, 16 k-points, bands at 14 k-points): 19 s on 16 vCPUs (Intel Xeon)"}], "hybrid functionals": [{"method": "B3LYP", "program": "our DFT code", "values": {"formation energy": -1.016}, "volume_above_measured_percent": 15.8, "vCPU_hours": 0.87, "longest_run": "Our DFT code, B3LYP relaxation (10 atoms, 16 k-points, 5 steps): 74 s on 16 vCPUs (Intel Xeon)"}, {"method": "HSE06", "program": "our DFT code", "values": {"formation energy": -0.997}, "volume_above_measured_percent": 7.6, "vCPU_hours": 1.5, "longest_run": "Our DFT code, HSE06 relaxation (10 atoms, 16 k-points, 5 steps): 2.5 min on 16 vCPUs (Intel Xeon)"}, {"method": "HSE06", "program": "VASP 6.6.1", "values": {"formation energy": -1.001}, "volume_above_measured_percent": 7.6}, {"method": "HSE06+D3", "program": "our DFT code", "values": {"formation energy": -1.023}, "volume_above_measured_percent": -2.8, "vCPU_hours": 0.6, "longest_run": "Our DFT code, HSE06+D3 relaxation (10 atoms, 16 k-points, 4 steps): 50 s on 16 vCPUs (Intel Xeon)"}, {"method": "HSEsol", "program": "our DFT code", "values": {"formation energy": -0.991}, "volume_above_measured_percent": 0.5, "vCPU_hours": 3.5, "longest_run": "Our DFT code, HSEsol relaxation (10 atoms, 16 k-points, 5 steps): 6.9 min on 16 vCPUs (Intel Xeon)"}, {"method": "PBE0", "program": "our DFT code", "values": {"formation energy": -1.014}, "volume_above_measured_percent": 7.2, "vCPU_hours": 1.0, "longest_run": "Our DFT code, PBE0 relaxation (10 atoms, 16 k-points, 5 steps): 1.7 min on 16 vCPUs (Intel Xeon)"}, {"method": "r²SCAN0", "program": "our DFT code", "values": {"formation energy": -1.114}, "volume_above_measured_percent": 4.3, "vCPU_hours": 0.93, "longest_run": "Our DFT code, r²SCAN0 single point with band energies (10 atoms, 45 k-points, bands at 3 k-points): 94 s on 16 vCPUs (Intel Xeon)"}, {"method": "r²SCANh", "program": "our DFT code", "values": {"formation energy": -1.077}, "volume_above_measured_percent": 4.7, "vCPU_hours": 0.68, "longest_run": "Our DFT code, r²SCANh relaxation (10 atoms, 16 k-points, 4 steps): 54 s on 16 vCPUs (Intel Xeon)"}, {"method": "HSE06, corrected for spin–orbit coupling", "program": "our DFT code", "structure_from": "HSE06", "spin_orbit_shift_from": {"formation energy": "r²SCAN+SOC in our DFT code"}, "values": {"formation energy": -1.007}, "vCPU_hours": 0.56, "longest_run": "Our DFT code, HSE06+SOC single point with band energies (10 atoms, 8 k-points, bands at 1 k-point): 1.8 min on 16 vCPUs (Intel Xeon)"}]}, "without_a_value": [{"methods": ["OFR2 in VASP"], "why": "Our set-up doesn't run it."}], "notes_on_the_results": {"notes_on_several_methods": [{"methods": ["RPBE", "vdW-DF2", "LAK", "r²SCAN-L"], "note": "Its formation energy is from bcc Cs (space group Im-3m), fcc Hg (space group Fm-3m, not its usual form) and trigonal Se (space group P3_121)."}]}}